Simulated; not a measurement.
{"formula": "Co2Ni4Cu", "space_group": "R-3m", "property": "plasma frequency and Fermi velocity", "method": {"name": "r²SCAN", "program": "The DFT code and BoltzTraP2 26.3.1", "known_error": "In our tests on 28 metals, its plasma frequencies missed the measured ones by 13% in the median and were mostly too high, most of all in the magnets Fe and FeSn, at 1.7 and 2.6 times the measured."}, "notes": ["BoltzTraP2 interpolated the bands from 266 irreducible k-points. The sums over the Fermi surface are at 300 K, without spin–orbit coupling. The plasma frequency is Drude's, unscreened. All electrons are taken to have one mean free path λ, which isn't calculated. Correlations that make electrons heavier are left out.", "These are the figures of the magnetic order that is given, and can change much with that order.", "The remaining notes are on the crystal's structure and ground state.", "r²SCAN puts the magnetic metals Cr, Fe and Co too low in energy beside many of their compounds, so one that has been made can seem unstable, most of all where that element is among its competing phases.", "r²SCAN can give a metal moments that are too large, or that the real one lacks, and can choose the wrong order."], "caution": "The crystal's structure or ground state is in some doubt; see the notes after the results.", "structure": {"cell": {"a": 2.463, "c": 42.763}, "sites": [["Co", "6c", 0, 0, 0.4289], ["Ni", "6c", 0, 0, 0.1429], ["Ni", "6c", 0, 0, 0.2846], ["Cu", "3a", 0, 0, 0]], "relaxed_in": "r²SCAN", "starting_structure": "a calculated one from the Alexandria database"}, "values": {"plasma_frequency_eV": 6.91, "rms_fermi_velocity_1e5_m_per_s": 4.66, "resistivity_times_mean_free_path_1e-16_ohm_m2": 5.95, "lowest_plasma_frequency_eV": 5.54, "highest_plasma_frequency_eV": 7.51, "resistivity_times_mean_free_path_along_best_axis_1e-16_ohm_m2": 4.68, "resistivity_times_mean_free_path_along_worst_axis_1e-16_ohm_m2": 12.9, "spin_polarisation_of_current_percent": 41}, "ground_state": {"method": "r²SCAN", "program": "dft", "energy_above_hull_meV_per_atom": 31, "magnetic_order": "ferromagnetic", "kind_of_order_is_decided_in_this_method": false}, "notes_on_the_results": {"notes": ["The plasma frequency is 7.51 eV in the ab plane and 5.54 along c, with a root mean square of 6.91.", "The resistivity times λ is 4.68 × 10⁻¹⁶ Ω m² in the ab plane and 12.9 along c, with a harmonic mean of 5.95.", "The mean plasma frequency is 5.80 eV for the majority spin and 3.77 eV for the minority spin, which add in squares. In these sums the two spins have 0.14 and 0.76 states per eV and atom, with root-mean-square velocities of 9.86 and 2.76 × 10⁵ m/s. With one relaxation time, the current's spin polarisation is 41%, in favour of the majority spin.", "The remaining notes are on the crystal's structure and ground state.", "The magnetic order is undecided, since the lowest states are too close to rank with confidence."]}, "run_times": {"this_property": ["r²SCAN single point with band energies, 2 runs (7 atoms, 1,568 k-points, spin-polarised): 11 s (bands at 132 k-points) and 11 s (bands at 266 k-points) on 16 vCPUs (AMD EPYC).", "r²SCAN single point with band energies (7 atoms, 1,568 k-points, bands at 320 k-points, spin-polarised): 34 s on 4 vCPUs (Intel Xeon 6975P-C).", "BoltzTraP2, band interpolation and Boltzmann transport, 2 runs (7 atoms, 20 bands): 45 s (132 irreducible k-points) and 49 s (266 irreducible k-points) on 4 vCPUs (AMD EPYC).", "Together these used 14 vCPU-minutes."]}}